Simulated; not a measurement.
{"formula": "Ti4N5", "space_group": "I4/m", "property": "relaxed structure and formation energy", "method": {"name": "r²SCAN", "program": "dft", "known_error": "On compounds other than oxides and halides in our tests, it missed measured formation enthalpies by 0.06 eV per atom and volumes by 1.6% on average. Its competing phases and elements may have used any of our builds. Put on one zero, their energies agreed within 0.13 meV per atom in nine of ten, but about one magnetic run in fifty ended in another state."}, "notes": ["A learned potential took the relaxation's first steps, and DFT finished it. No distortion of lower symmetry was looked for, except any that an order of spins or orbitals brings, so the crystal may be unstable against one.", "The hull is built from a list of measured and predicted phases of these elements, in the same method. Most of those were relaxed by a learned potential and then loosely by DFT, which in a few left the potential's cell as it was.", "In our tests the cohesive energies of 22 transition metals missed by 0.4 eV per atom on average, and a compound carries its elements' errors in proportion.", "The states at the Fermi level are averaged over about 0.1 eV.", "A label such as N1 counts that element's sites, in the structure's order.", "The formation energy is relative to ω-Ti (lower in r²SCAN than its usual form) and N₂ molecules.", "Our list of phases has no other structure of this formula, so none was compared."], "values": {"formation_energy_eV_per_atom": -1.725, "energy_above_hull_meV_per_atom": 43, "cohesive_energy_eV_per_atom": 6.47, "band_gap_eV": 0.0, "states_at_fermi_level_per_eV_per_atom": 0.22, "unenhanced_sommerfeld_coefficient_mJ_per_K2_per_mol_of_atoms": 0.53, "density_g_per_cm3": 4.74, "volume_Å3_per_atom": 10.17, "magnetic_order": "none", "dimensions_of_bonding": 3, "is_polar": false, "nearest_neighbours_Å": {"Ti–N": 2.03}, "neighbours": {"Ti": "6 N at 2.03 to 2.20 Å and 9 Ti (4 at 2.89, 4 at 3.03 and 1 at 3.12 Å) [TiN₆ octahedron, angles 85 to 95°]", "N1": "4 Ti at 2.04 Å", "N2": "5 Ti at 2.03 to 2.20 Å"}, "lowest_mixture_of_other_formulas": [{"formula": "Ti8N9", "space_group": "P-1", "share_of_atoms": 0.944, "formation_energy_eV_per_atom": -1.872, "structure_is_from": "our own calculations"}, {"formula": "N2", "space_group": "Pa-3", "share_of_atoms": 0.056, "formation_energy_eV_per_atom": -0.016, "structure_is_from": "the Materials Project"}], "energy_above_that_mixture_meV_per_atom": 43}, "structure": {"cell": {"a": 6.655, "c": 4.133}, "sites": [["Ti", "8h", 0.1035, 0.2893, 0], ["N", "2a", 0, 0, 0], ["N", "8h", 0.1857, 0.6088, 0]], "relaxed_in": "r²SCAN", "before_relaxation": {"source": "a calculated one from the Alexandria database", "space_group": "I4/m", "cell": {"a": 6.677, "c": 4.16}, "sites": [["Ti", "8h", 0.1036, 0.2898, 0], ["N", "2a", 0, 0, 0], ["N", "8h", 0.187, 0.608, 0]]}}, "notes_on_the_results": {"notes": ["Through its 6 N, Ti shares edges with 9 Ti, and corners with 5 Ti (Ti–N–Ti 171 to 180°).", "The relaxed crystal is itself among the listed phases, one from Alexandria.", "No lower state came from starting with parallel spins."]}, "run_times": {"relaxation_and_ground_state": ["The learned potential PET-MAD, first guess at the structure, which DFT may not use (9 atoms): 12 s on 4 vCPUs (Intel Xeon).", "r²SCAN single point, 5 runs (9 atoms): from 6 s (360 k-points, spin-polarised, light settings) to 11 s (1,215 k-points) on 4 vCPUs (Intel Xeon), summing to 40 s.", "r²SCAN relaxation (9 atoms, 384 k-points, 7 steps): 10 s on 4 vCPUs (Intel Xeon 6975P-C).", "r²SCAN single point with band energies (9 atoms, 500 k-points, bands at 366 k-points): 16 s on 4 vCPUs (Intel Xeon 6975P-C).", "Together these used 5.2 vCPU-minutes."]}}